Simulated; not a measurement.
{"material": "Bi(0001) on SnO₂(101) (rutile structure)", "family": "metal films on oxides and halides", "design": {"metal": "Bi(0001)", "substrate": "SnO2(101)"}, "interface": "Bi(0001) on SnO₂(101) (rutile structure)", "metal_structure": "α-arsenic", "model": "A clean film on a clean face, at 0 K. It is strained to a common cell with at least six of its atoms to a layer, and never to a smaller one or a multiple of that, even where the two lattices match, so it usually meets the face at many different sites. The work of adhesion is the work to part them, or twice the metal's surface energy if that is less. The contact angle follows from it by the Young–Dupré equation.", "method": "r²SCAN+rVV10 with PAW at 450 eV, in the DFT code. The learned potential PET-MAD searched for the face's reconstruction and the film's placing, and DFT relaxed the lowest that it found, with the ceramic's lower half held and the film's outer layers rigid. There is no dipole correction. Each material's crystal and surface energy, and an insulator's band edges, were calculated once beforehand, and aren't among this design's timed runs.", "check_against_measurements": {"summary": "The work of adhesion was compared with published wetting, mostly read at second hand (Harding 1970, Ogino 1973, Li 1992, Gladkikh 2015, and others). Nearly all is of liquid drops, whose works were divided by 0.78, the median ratio of the liquids' measured tensions to the calculated surface energies. On 46 pairs, changes were 0.73 J/m² off, against 0.84 for predicting none, but changes of substrate alone were no better than predicting none, and Fe, Co and Ni on silica came out about 1 J/m² too low. So the least change is supported only for a change of metal. A single contact angle, fitted to all pairs, does better, at 0.60. Pairs that reacted in the laboratory were left out, though some are allowed here, such as Ti on MgO. The angle was not scored, and the height and the barrier are unchecked. Three pairs that were found later, on Y₂O₃ and BaTiO₃, were missed by 0.4 to 0.6 J/m², and leave those figures nearly as they are. Only 16 of the listed crystals were compared, so the rest are unchecked, as are films of Sb, Bi and compounds.", "properties": {"work of adhesion": {"bar": "missed, with an error in a change of 0.73 J/m² where at most 0.45 was allowed, and 73% of signs right where 80% were needed", "least_change_taken_as_resolved": "0.8 J/m²"}}, "failed": {"a work of adhesion's change between two substrates": "an error in a change of 0.68 J/m², against a bar of 0.45 and 0.60 for predicting no change"}}, "warnings": ["A barrier below about 1 eV may be no barrier at all, since r²SCAN's Fermi level stops near its own conduction edge, which lies up to 0.8 eV below HSE06's.", "There is no spin–orbit coupling, which weakens the bonds of metallic bismuth, and lowers the conduction edge of a compound of lead or bismuth."], "caution": "Some of these results are doubtful; see the notes after them.", "work_of_adhesion_J_per_m2": 0.62, "work_to_part_J_per_m2": 0.66, "work_to_part_before_sides_relax_J_per_m2": 0.8, "work_to_part_by_PET_MAD_J_per_m2": 0.42, "given_back_as_sides_relax_J_per_m2": {"film": 0.02, "ceramic": 0.12}, "contact_angle_degrees": 0, "metal_surface_energy_J_per_m2": 0.31, "ceramic_surface_energy_mean_of_both_faces_J_per_m2": 1.94, "first_layer_above_highest_ceramic_atom_angstrom": 2.12, "first_layer_to_nearest_ceramic_atom": {"Bi–O": {"least_angstrom": 2.42, "mean_angstrom": 2.77, "film_atoms": 6, "film_atoms_near_the_least": 3, "near_means_within_angstrom": 0.35}, "Bi–Sn": {"least_angstrom": 3.22, "mean_angstrom": 3.4, "film_atoms": 6, "film_atoms_near_the_least": 5, "near_means_within_angstrom": 0.35}}, "in_the_top_angstrom_of_a_cell_of_the_bare_face": "2 O and 2 Sn", "area_angstrom2": 108.6, "film_principal_strains": [0.0499, -0.0255], "angle_as_laid_between_film_shortest_in_plane_bond_and_face_shortest_repeat_degrees": 0.0, "k_mesh": [5, 1, 1], "electron_barrier_with_HSE06_edges_eV": -0.16, "ceramic_HSE06_gap_on_its_mesh_eV": 2.92, "barrier_range_over_the_middle_atoms_eV": 0.34, "barrier_definition": "The bulk's HSE06 conduction edge, lined up on the electrostatic potential at the slab's middle atoms, less the slab's r²SCAN+rVV10 Fermi level. The range is the span of those atoms' line-ups. That span is between single sites of a thin, relaxed slab, and isn't the mean's error. In 173 test designs the innermost atoms alone moved the mean by at most about 0.25 eV.", "bulk_HSE06_and_r2SCAN_edges_seconds_on_16_CPUs": 33, "crystals": ["Bi is indexed in R-3m, with a = 4.521 Å, c = 12.034 Å, as DFT relaxed it. It started from the Crystallography Open Database's entry 9009658, which PET-MAD relaxed first."], "structure_relaxed_by_PET_MAD": {"cell_angstrom": [[0.0, 4.746, 0.0], [-22.89, 0.0, 0.0], [0.0, 0.0, 32.577]], "elements": ["O", "O", "O", "O", "O", "O", "O", "O", "Sn", "Sn", "Sn", "Sn", "Sn", "Sn", "Sn", "Sn", "O", "O", "O", "O", "O", "O", "O", "O", "O", "O", "O", "O", "O", "O", "O", "O", "Sn", "Sn", "Sn", "Sn", "Sn", "Sn", "Sn", "Sn", "O", "O", "O", "O", "O", "O", "O", "O", "O", "O", "O", "O", "O", "O", "O", "O", "Sn", "Sn", "Sn", "Sn", "Sn", "Sn", "Sn", "Sn", "O", "O", "O", "O", "O", "O", "O", "O", "O", "O", "O", "O", "O", "O", "O", "O", "Sn", "Sn", "Sn", "Sn", "Sn", "Sn", "Sn", "Sn", "O", "O", "O", "O", "O", "O", "O", "O", "Bi", "Bi", "Bi", "Bi", "Bi", "Bi", "Bi", "Bi", "Bi", "Bi", "Bi", "Bi", "Bi", "Bi", "Bi", "Bi", "Bi", "Bi", "Bi", "Bi", "Bi", "Bi", "Bi", "Bi", "Bi", "Bi", "Bi", "Bi", "Bi", "Bi", "Bi", "Bi", "Bi", "Bi", "Bi", "Bi"], "positions_angstrom": [[-4.739, 3.252, 5.5], [-10.462, 3.252, 5.5], [-16.184, 3.252, 5.5], [-21.907, 3.252, 5.5], [-1.878, 3.865, 5.5], [-7.601, 3.865, 5.5], [-13.323, 3.865, 5.5], [-19.046, 3.865, 5.5], [-0.64, 2.555, 6.372], [-6.362, 2.555, 6.372], [-12.085, 2.555, 6.372], [-17.807, 2.555, 6.372], [-3.501, 4.562, 6.372], [-9.223, 4.562, 6.372], [-14.946, 4.562, 6.372], [-20.668, 4.562, 6.372], [-2.35, 1.464, 7.063], [-8.072, 1.464, 7.063], [-13.795, 1.464, 7.063], [-19.517, 1.464, 7.063], [-5.211, 0.908, 7.063], [-10.933, 0.908, 7.063], [-16.656, 0.908, 7.063], [-22.378, 0.908, 7.063], [-0.832, 3.292, 8.25], [-6.555, 3.292, 8.25], [-12.278, 3.292, 8.25], [-18.0, 3.292, 8.25], [-3.694, 3.826, 8.251], [-9.416, 3.826, 8.251], [-15.139, 3.826, 8.251], [-20.861, 3.826, 8.251], [-2.504, 2.327, 8.975], [-8.227, 2.327, 8.975], [-13.949, 2.327, 8.975], [-19.672, 2.327, 8.975], [-5.366, 0.045, 8.975], [-11.088, 0.045, 8.975], [-16.811, 0.045, 8.975], [-22.533, 0.045, 8.975], [-1.295, 0.922, 9.797], [-7.017, 0.922, 9.797], [-12.74, 0.922, 9.797], [-18.462, 0.922, 9.797], [-4.156, 1.451, 9.797], [-9.879, 1.451, 9.797], [-15.601, 1.451, 9.797], [-21.324, 1.451, 9.797], [-5.462, 3.854, 10.849], [-11.184, 3.864, 10.863], [-16.912, 3.857, 10.856], [-22.644, 3.87, 10.867], [-2.6, 3.263, 10.857], [-8.337, 3.252, 10.864], [-14.054, 3.262, 10.859], [-19.773, 3.264, 10.85], [-4.271, 2.407, 11.638], [-10.035, 2.39, 11.638], [-15.746, 2.401, 11.634], [-21.457, 2.417, 11.62], [-1.452, 4.73, 11.641], [-7.148, 4.702, 11.615], [-12.861, 4.711, 11.647], [-18.588, 4.713, 11.634], [-0.218, 1.448, 12.393], [-5.952, 1.453, 12.368], [-11.663, 1.43, 12.494], [-17.384, 1.423, 12.458], [-3.074, 0.958, 12.492], [-8.788, 0.934, 12.398], [-14.531, 0.926, 12.382], [-20.266, 0.921, 12.383], [-4.454, 3.336, 13.542], [-10.12, 3.243, 13.572], [-15.894, 3.253, 13.581], [-21.617, 3.259, 13.593], [-1.563, 3.886, 13.583], [-7.293, 3.868, 13.59], [-13.045, 3.805, 13.569], [-18.769, 3.793, 13.541], [-0.489, 2.245, 14.211], [-6.132, 2.261, 14.191], [-11.847, 2.248, 14.38], [-17.618, 2.214, 14.327], [-3.29, 0.159, 14.379], [-9.042, 0.137, 14.219], [-14.766, 0.119, 14.197], [-20.456, 0.12, 14.216], [-2.004, 1.522, 15.264], [-7.742, 1.472, 15.162], [-13.498, 1.36, 15.218], [-19.227, 1.356, 15.203], [-4.932, 1.021, 15.212], [-10.577, 0.847, 15.245], [-16.304, 0.901, 15.226], [-22.088, 0.903, 15.149], [-26.094, 3.597, 17.322], [-22.244, 1.234, 17.487], [-18.382, 3.546, 17.342], [-14.709, 1.294, 17.449], [-11.155, 3.572, 17.243], [-29.99, 1.069, 17.401], [-27.275, 1.208, 18.913], [-23.559, 3.666, 18.977], [-19.572, 1.21, 18.916], [-15.905, 3.663, 19.039], [-12.106, 1.2, 18.97], [-31.4, 3.405, 18.792], [-28.422, 3.562, 21.453], [-24.607, 1.189, 21.453], [-20.792, 3.562, 21.453], [-16.977, 1.189, 21.453], [-13.162, 3.562, 21.453], [-9.347, 1.189, 21.453], [-25.879, 3.562, 23.066], [-22.064, 1.189, 23.066], [-18.248, 3.562, 23.066], [-14.433, 1.189, 23.066], [-10.618, 3.562, 23.066], [-29.694, 1.189, 23.066], [-27.15, 1.189, 25.464], [-23.335, 3.562, 25.464], [-19.52, 1.189, 25.464], [-15.705, 3.562, 25.464], [-11.89, 1.189, 25.464], [-30.965, 3.562, 25.464], [-28.422, 3.562, 27.077], [-24.607, 1.189, 27.077], [-20.792, 3.562, 27.077], [-16.977, 1.189, 27.077], [-13.162, 3.562, 27.077], [-9.347, 1.189, 27.077]]}, "structure_relaxed_by_DFT": {"cell_angstrom": [[0.0, 4.746, 0.0], [-22.89, 0.0, 0.0], [0.0, 0.0, 32.577]], "elements": ["O", "O", "O", "O", "O", "O", "O", "O", "Sn", "Sn", "Sn", "Sn", "Sn", "Sn", "Sn", "Sn", "O", "O", "O", "O", "O", "O", "O", "O", "O", "O", "O", "O", "O", "O", "O", "O", "Sn", "Sn", "Sn", "Sn", "Sn", "Sn", "Sn", "Sn", "O", "O", "O", "O", "O", "O", "O", "O", "O", "O", "O", "O", "O", "O", "O", "O", "Sn", "Sn", "Sn", "Sn", "Sn", "Sn", "Sn", "Sn", "O", "O", "O", "O", "O", "O", "O", "O", "O", "O", "O", "O", "O", "O", "O", "O", "Sn", "Sn", "Sn", "Sn", "Sn", "Sn", "Sn", "Sn", "O", "O", "O", "O", "O", "O", "O", "O", "Bi", "Bi", "Bi", "Bi", "Bi", "Bi", "Bi", "Bi", "Bi", "Bi", "Bi", "Bi", "Bi", "Bi", "Bi", "Bi", "Bi", "Bi", "Bi", "Bi", "Bi", "Bi", "Bi", "Bi", "Bi", "Bi", "Bi", "Bi", "Bi", "Bi", "Bi", "Bi", "Bi", "Bi", "Bi", "Bi"], "positions_angstrom": [[-4.739, 3.252, 5.5], [-10.462, 3.252, 5.5], [-16.184, 3.252, 5.5], [-21.907, 3.252, 5.5], [-1.878, 3.865, 5.5], [-7.601, 3.865, 5.5], [-13.323, 3.865, 5.5], [-19.046, 3.865, 5.5], [-0.64, 2.555, 6.372], [-6.362, 2.555, 6.372], [-12.085, 2.555, 6.372], [-17.807, 2.555, 6.372], [-3.501, 4.562, 6.372], [-9.223, 4.562, 6.372], [-14.946, 4.562, 6.372], [-20.668, 4.562, 6.372], [-2.35, 1.464, 7.063], [-8.072, 1.464, 7.063], [-13.795, 1.464, 7.063], [-19.517, 1.464, 7.063], [-5.211, 0.908, 7.063], [-10.933, 0.908, 7.063], [-16.656, 0.908, 7.063], [-22.378, 0.908, 7.063], [-0.832, 3.292, 8.25], [-6.555, 3.292, 8.25], [-12.278, 3.292, 8.25], [-18.0, 3.292, 8.25], [-3.694, 3.826, 8.251], [-9.416, 3.826, 8.251], [-15.139, 3.826, 8.251], [-20.861, 3.826, 8.251], [-2.504, 2.327, 8.975], [-8.227, 2.327, 8.975], [-13.949, 2.327, 8.975], [-19.672, 2.327, 8.975], [-5.366, 0.045, 8.975], [-11.088, 0.045, 8.975], [-16.811, 0.045, 8.975], [-22.533, 0.045, 8.975], [-1.295, 0.922, 9.797], [-7.017, 0.922, 9.797], [-12.74, 0.922, 9.797], [-18.462, 0.922, 9.797], [-4.156, 1.451, 9.797], [-9.879, 1.451, 9.797], [-15.601, 1.451, 9.797], [-21.324, 1.451, 9.797], [-5.458, 3.842, 10.83], [-11.187, 3.852, 10.839], [-16.91, 3.844, 10.832], [-22.64, 3.855, 10.844], [-2.6, 3.27, 10.838], [-8.332, 3.264, 10.837], [-14.05, 3.273, 10.84], [-19.771, 3.271, 10.829], [-4.26, 2.406, 11.651], [-10.019, 2.4, 11.641], [-15.732, 2.409, 11.645], [-21.446, 2.414, 11.631], [-1.439, 4.718, 11.652], [-7.135, 4.699, 11.624], [-12.852, 4.712, 11.656], [-18.575, 4.709, 11.638], [-0.224, 1.45, 12.384], [-5.95, 1.454, 12.365], [-11.66, 1.441, 12.467], [-17.379, 1.428, 12.442], [-3.072, 0.944, 12.481], [-8.799, 0.925, 12.376], [-14.531, 0.925, 12.384], [-20.26, 0.913, 12.374], [-4.444, 3.327, 13.528], [-10.113, 3.263, 13.54], [-15.88, 3.269, 13.558], [-21.593, 3.245, 13.564], [-1.55, 3.859, 13.56], [-7.282, 3.863, 13.555], [-13.029, 3.817, 13.553], [-18.749, 3.791, 13.51], [-0.456, 2.238, 14.219], [-6.129, 2.263, 14.194], [-11.826, 2.263, 14.357], [-17.601, 2.225, 14.319], [-3.274, 0.135, 14.382], [-9.019, 0.139, 14.215], [-14.746, 0.118, 14.211], [-20.431, 0.101, 14.211], [-1.99, 1.498, 15.236], [-7.752, 1.482, 15.106], [-13.479, 1.399, 15.177], [-19.214, 1.374, 15.158], [-4.924, 1.002, 15.181], [-10.58, 0.858, 15.195], [-16.299, 0.917, 15.199], [-22.067, 0.866, 15.103], [-26.061, 3.49, 17.28], [-22.252, 1.278, 17.48], [-18.364, 3.629, 17.27], [-14.622, 1.266, 17.441], [-10.998, 3.577, 17.234], [-29.837, 1.068, 17.427], [-27.155, 1.096, 18.951], [-23.547, 3.684, 18.999], [-19.531, 1.285, 18.88], [-15.877, 3.626, 19.019], [-11.99, 1.198, 18.959], [-31.252, 3.424, 18.846], [-28.451, 3.564, 21.379], [-24.636, 1.191, 21.379], [-20.821, 3.564, 21.379], [-17.006, 1.191, 21.379], [-13.191, 3.564, 21.379], [-9.376, 1.191, 21.379], [-25.908, 3.564, 22.992], [-22.093, 1.191, 22.992], [-18.278, 3.564, 22.992], [-14.463, 1.191, 22.992], [-10.648, 3.564, 22.992], [-29.723, 1.191, 22.992], [-27.18, 1.191, 25.39], [-23.364, 3.564, 25.39], [-19.55, 1.191, 25.39], [-15.734, 3.564, 25.39], [-11.919, 1.191, 25.39], [-30.995, 3.564, 25.39], [-28.451, 3.564, 27.003], [-24.636, 1.191, 27.003], [-20.821, 3.564, 27.003], [-17.006, 1.191, 27.003], [-13.191, 3.564, 27.003], [-9.376, 1.191, 27.003]]}, "work_of_adhesion_is_capped": "The calculated work to part is larger than the metal's own work of cohesion, so the work of adhesion is the latter. The work to part is the interface's, and a margin of under about 0.1 J/m² doesn't settle which would break first.", "notes_on_the_results": {"known_limit": "The size of a negative barrier is unsure. Such a value says only that this method finds no barrier, with r²SCAN+rVV10's Fermi level above even HSE06's bulk conduction edge. Electrons can then enter the ceramic and bend its bands over 1 to 3 nm, so the value depends on the depth at which it's read, which here is the middle of a thin slab. On TiO₂ and titanates, and less so on NaTaO₃ and WO₃, a negative value may come more from the line-up than from bending, as it depends on which atoms place the edge. Which atoms place the edge correctly wasn't established."}, "run_times": ["search of a film's placings with PET-MAD (132 atoms): 103 s on 16 vCPUs (AMD EPYC).", "r²SCAN+rVV10 relaxation of a slab, 5 runs (36 to 132 atoms): 52 to 460 s each on 16 vCPUs (AMD EPYC, Intel Xeon).", "r²SCAN+rVV10 levels of a slab (132 atoms): 87 s on 16 vCPUs (AMD EPYC)."]}